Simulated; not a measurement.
{"formula": "Fe3O2(PO4)2", "space_group": "P2_1/c", "property": "magnetic ground state among collinear orders", "method": {"name": "r²SCAN+U (U = 2.5 eV on Fe)", "program": "dft", "known_error": "On oxides and halides with a U in our tests, it told rightly whether a magnet has a net moment or is an antiferromagnet in 158 of 184, missed measured ordered moments by 0.3 μB on average, and gave an order to 10 of 11 that really have none. Its competing phases and elements may have used one too. Put on one zero, their energies agreed within 0.13 meV per atom in nine of ten, but about one magnetic run in fifty ended in another state."}, "notes": ["The moments are spins alone, and a site's is that within a sphere whose radius is about 0.4 of its atom's shortest bond.", "A label such as Fe1 counts that element's sites, in the structure's order.", "In our tests on oxides, the gap in r²SCAN with a U missed measured ones by 0.5 eV on average, and was about as often too wide as too narrow."], "caution": "Some of these results are doubtful; see the notes after them.", "values": {"magnetic_order": "antiferromagnetic", "kind_of_order_is_decided_in_this_method": true, "net_moment_μB_per_formula_unit": 0.0, "site_moments_μB": {"Fe1": [3.39, -3.39], "Fe2": [3.91, -3.91], "O1": [0.06, -0.06, 0.0], "O2": [0.09, -0.09, 0.02, -0.02], "O4": [0.1, -0.1], "O5": [0.09, -0.09]}, "list_of_orders": [{"order": "spins opposed in none of the Fe1–Fe2 pairs at 2.85 Å, all at 3.47 Å, all of the Fe2–Fe2 pairs at 3.69 Å, none at 4.77 Å and all of the Fe1–Fe1 pairs at 5.16 Å", "energy_meV_per_magnetic_atom": -53}, {"order": "spins opposed in 1/4 of the Fe1–Fe2 pairs at 2.85 Å, 3/4 at 3.47 Å, all of the Fe2–Fe2 pairs at 3.69 Å, half at 4.77 Å and half of the Fe1–Fe1 pairs at 5.16 Å", "energy_meV_per_magnetic_atom": -53}, {"order": "the ground state's order (spins opposed in half of the Fe1–Fe2 pairs at 2.85 Å, half at 3.47 Å, all of the Fe2–Fe2 pairs at 3.69 Å, all at 4.77 Å and all of the Fe1–Fe1 pairs at 5.16 Å)", "energy_meV_per_magnetic_atom": -51}, {"order": "spins opposed in all of the Fe1–Fe2 pairs at 2.85 Å, none at 3.47 Å, all of the Fe2–Fe2 pairs at 3.69 Å, none at 4.77 Å and all of the Fe1–Fe1 pairs at 5.16 Å", "energy_meV_per_magnetic_atom": -50}, {"order": "parallel spins", "energy_meV_per_magnetic_atom": 0}]}, "structure": {"cell": {"a": 7.351, "b": 7.249, "c": 7.329, "beta": 118.24}, "sites": [["Fe", "2a", 0, 0, 0], ["Fe", "4e", 0.2583, 0.2226, 0.774], ["P", "4e", 0.2541, 0.633, 0.9935], ["O", "4e", 0.0715, 0.7285, 0.4069], ["O", "4e", 0.2124, 0.5093, 0.8054], ["O", "4e", 0.2004, 0.1468, -0.0044], ["O", "4e", 0.252, 0.5168, 0.1646], ["O", "4e", 0.4527, 0.7406, 0.0668]], "relaxed_in": "r²SCAN+U (U = 2.5 eV on Fe)", "starting_structure": "a calculated one from the Materials Project"}, "ground_state": {"method": "r²SCAN+U", "program": "dft", "energy_above_hull_meV_per_atom": 59}, "notes_on_the_results": {"notes": ["By their coarse meshes of k-points, the list's energies can be several meV off.", "Learned potentials relaxed some other structures of this formula and put them higher, and DFT didn't calculate them, so one may still be lower.", "Spins are opposed in half of the Fe1–Fe2 pairs at 2.84 Å and in half at 3.45 Å. The spins form (001) layers 1.6 Å apart, two up and two down.", "This is the lowest state found from 22 collinear starts. The list's distances and energies, per Fe, are from rougher runs with fewer k-points, on the structure relaxed from parallel spins. With the two compared states relaxed and with the full k-points, this state lies 54 meV per Fe below parallel spins. The order that is lowest in the list has no final run to set against this one, so the pattern of the opposed spins is in doubt. The list leaves out further states, from −51 up.", "In its magnetic order, a distortion shifts atoms by up to 0.02 Å, which is averaged out in the structure that is given.", "The electrons with a U may settle in several states, and this is the lowest that a search found in this cell."]}}